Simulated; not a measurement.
{"film": "CoAl", "face": "CoAl(110)", "precursor": "Co(iPr-amd)2", "co_reactants": ["Al(CH3)2Cl", "H2"], "abbreviations": {"HiPr-amd": "N,N'-diisopropylacetamidine, C8H18N2", "iPr-amd": "N,N'-diisopropylacetamidinate, C8H17N2"}, "about": "A calculated cycle of thermal atomic layer deposition (ALD), in growth on one face of the film itself, so it says nothing of nucleation on another material. Its values are calculated, and use a measurement only where they say so. The precursor and the process may never have been tried, and volatility wasn't calculated. * marks an adsorbed species, (g) a gas and (s) a solid. Formulas show which atoms are joined, and no multiple bonds.", "caveat": "In rev-vdW-DF2's tests of this slab with Cl, CO and an adatom, a finer k-mesh than the energies' moved an energy of adsorption by up to 0.02 eV (0.8%), a wider cell (where the site was the same) by 0.006 eV (0.3%), and more held layers by 0.04 eV (1.9%), where the percentages are of those energies' mean size. The clean slab has no moment in rev-vdW-DF2, but r²SCAN+rVV10 has a magnetic state that is 41 meV an atom lower, which isn't used.", "series": ["Thermal ALD on CoAl(110) with Al(CH3)2Cl and then H2, in which the metal's precursor changes", "Thermal ALD on CoAl(110) from Co(iPr-amd)2, in which the co-reactant changes", "Thermal ALD from Co(iPr-amd)2 and Al(CH3)2Cl and then H2, in which the film or its face changes"], "conditions": "Co(iPr-amd)2 at 10 Pa for 2 s, then Al(CH3)2Cl at 100 Pa for 10 s, then H2 at 100 Pa for 10 s, each followed by 5 s in vacuum. Single Al(CH3)2Cl units are in equilibrium with larger molecules, which are taken to land as such units with no barrier.", "method": {"slab": "The slab was cut from the crystal at rev-vdW-DF2's lattice (a = 2.839 Å), and is 6.2 Å thick, with its lowest 50% of atoms held and Al and Co outermost. It's the face that NiAl and RhAl have lowest in rev-vdW-DF2, and its surface energy is 5% above that of CoAl's own lowest, (210), at the middle of the film's range of chemical potentials.", "dft": "Plane-wave PAW DFT in our DFT code. Each adsorbed fragment and each step was calculated alone on a slab about 11 to 14 Å wide. Learned potentials proposed poses and paths, and rev-vdW-DF2 gave the structures and the adsorbates' harmonic vibrations. r²SCAN+rVV10, optB88-vdW and RPBE are single points on those. optB88-vdW is close kin to rev-vdW-DF2, so their agreement shows little. RPBE has no dispersion, and can leave a molecule unbound on those structures, which acts as a false barrier to its landing, so its kinetics means little for bulky precursors. r²SCAN+rVV10 would make this slab a magnet, so for states with a moment it ran without spin, and rev-vdW-DF2's change with spin was added. ", "network": "The steps were listed by rule: the loss of each ligand, the scissions of small fragments, chosen transfers of H and of ligands, and the ways to volatile products. A step outside that list may be faster. A metal complex or silane that any of our cycles doses is taken only in the pose in which it lands, even where a step makes it on the face. Some have a form that is lower by 0.2 to about 2 eV, so such a step can be far too slow. A larger ligand breaks down only by the one or two routes that a rough search with the learned potential PET-MAD found easiest, and takes H in one order. That choice matters: for one Ru precursor, adding other cycles' carbon fragments cut the growth 7 to 600 times, and the precursor's own deposition thousands of times. The co-reactant by itself runs on all this cycle's steps, which depend on the precursor's ligands, so its own deposit, and whether growth counts as self-limited, can differ greatly between cycles on one face.", "rates": "Harmonic transition-state theory, on the adsorbates' own modes less a saddle's lowest, with those under 50 cm⁻¹ raised to that, and ideal gases with their full entropy. There's no tunnelling, and equivalent paths count once. Diffusion and a molecule's landing in its adsorbed state are assumed to have no barrier. An atom joins or leaves a solid, with no barrier, as a bare adatom. On a flat face a lone one usually lies well above the solid, so the last ligand may leave more easily at a real step or island. A metal atom can also do so with one of the face's O, as at a kink, and in a further run with one halogen. Either can give etching, which may or may not be real. Where DFT's layers of a compound film's own elements, or of Al or Zn, gather into islands, atoms also pass straight between those and the solids, which can speed etching as well as growth, though a step's values are a lone adatom's. Other atoms first have to leave theirs.", "simulation": "Our own mean-field rate equations, with 15 sites a nm² and nothing fitted to measurements, ran from the clean face for up to 100 cycles. Residues can go on building up for thousands, so even a growth that isn't marked as still changing may later fall, or stop. By-products never return, one with a metal, Si or B but no C or H leaves no faster than its vapour pressure in that functional allows (where it isn't also a reactant, and the calculated solids and 100 Pa of O2 can make it up; RPBE's is often many powers of ten above the others', and can give false etching), and the face keeps its structure. In a cycle, residues stay on top and block the face, and a solid that their chemical potentials favour is only noted. The precursor was also run by itself, on the steps that all its cycles on this face share, and once more with its metal's carbides, nitrides, oxides and phosphides free to grow and one atomic layer of the film within reach. Any carbon of its own can also become graphite, with no barrier, in a third such run, and in no other. In those three its own O, and its N except on a nitride, are crowded as its other fragments are. No other solid has a surface of its own, so the model can miss the growth of an oxide that ends a real window. The cycles ended sooner only where they repeated exactly, or were very slow to integrate. Any others are marked as still changing if their deposit varied by over 5% plus 0.005 atoms a nm² in the last 30, unless they swing. A swing's mean can depend on the time steps. The metal and each calculated compound of the film's two elements can grow, with no barrier to nucleation or to mixing, though a bare metal atom reaches a compound only through its pure solid, and one atomic layer of the earlier film can react in each cycle, or in the whole of a reactant's run by itself. Many windows rest on that depth. Bare foreign adatoms that are under 1e-20 a site name no solid, unless the face also holds islands of them, or bare carbon chains.", "crowding": "A fragment's binding weakens as in DFT's layers of it, or of one with the same two or more atoms other than H, and steeply beyond the densest, which a small cell can make too sharp for a large ligand. Any other, and NH3, is raised by the layer's spreading pressure times its van der Waals footprint, and if it's volatile by at most its binding. Any attraction in DFT's layers is left out, unless single atoms gather into islands. A gas with a calculated vapour pressure counts as volatile above 1e-4 Pa, a sharp switch that can itself start or stop the growth. Only this cycle's own layers lend their curves, so another cycle on this face may crowd the same fragment differently. A molecule that may lie on top of the layer takes almost no room, so one that evaporates slowly can pile up past a layer. A metal complex's saddle is raised as its reactants are, and any other by the mean of its two sides. There are no hydrogen bonds between unlike species, so NH3 and H2O are hindered too much. In 5678 of our rev-vdW-DF2 calculations of a fragment or a saddle in a layer of another, made after this rule was chosen, the mean rise was 0.52 eV, and 0.80 eV by this rule, whose mean error was 0.50 eV (77% of the rises' mean size). 40% of those layers were of O, CO, Cl or F, and 75% on pure metals. A full layer can jam, since a step's products need their whole size in it, which can give a false lack of growth. Growth can be very sensitive to those sizes: making one residue 7% smaller cut one cycle's a hundredfold, and giving fragments that differ only in H their own sizes, in place of one, moved some onsets by over 200 K, in several functionals alike. The model also assumes that H crowds only H, that bare metal atoms crowd only each other, that a co-reactant's own O, N, halogen, Si, B, Al or Zn species crowd only each other (but for O beside a halide or oxide precursor), and that all the rest crowd each other. In DFT's layers those groups do crowd each other. The assumption stands in for a real layer's defects and for reactions on top of it, so the groups' amounts can add up to more than a real face holds. One further run has a single group. Where a layer was calculated in two cells, and its lone fragment binds more strongly in the wider one than in the narrower, that gain is left out, as is any smaller repulsion."}, "checks_against_measurements": ["This model missed our pass mark against published processes (70% of each outcome right, and temperatures within 50 K, better than guessing their median and 75% in order). So did an earlier version, whose cases guided its changes. It ran at its own doses, on flat faces, and is fitted to no case, but wasn't built blind to any. Growth counted, self-limited or not, at any temperature that the paper tried, unless one foreign solid stayed favoured. The figures are rev-vdW-DF2's. Its new cases are too few for a pass. Of 6 processes that grew the metal, it grew it in 3, but all of those are just old cases with one more dose. In 6 that grew an oxide or a nitride, it grew no metal, but nothing else either. For 7 precursors, its temperatures of decomposition were a mean 219 K from the published ones (42% of the absolute temperature; +162 K with its sign), or 120 K (23%; +40 K) if their carbon can become graphite, against 85 K for guessing their median. Many of the published ones are only upper bounds, and one is disputed. On the old cases, which are no test of the changes, it grew the metal in 19 of the 24 that did (RPBE in 4, and rev-vdW-DF2 in 2 if every adsorbate crowds every other), and wrongly in 3 of the 11 that didn't. It was off by 78 K (16%; +58 K) in 18 lowest reported temperatures of growth, against 47 K for guessing, and by 267 K (50%; +255 K) in 8 of decomposition, or 126 K (24%; +37 K) with graphite, against 86 K. Temperatures outside 50 to 650 °C count as those ends, and without graphite 9 of the 15 precursors didn't decompose below 650 °C. Most of the processes that grew the metal burn the ligands of Ru, Rh or Ir, and none confirms the model's growth from a chloride, or of a silicide or an aluminide.", "Against the tabulated enthalpies of 26 whole reactions of 12 precursors (halides, carbonyls and RuO₄), for each molecule of precursor, the mean absolute error was 1.57 eV (47% of the mean size) in rev-vdW-DF2, 1.59 (47%) in r²SCAN+rVV10, 1.94 (57%) in optB88-vdW and 1.76 (52%) in RPBE. Every one was too far uphill in every method, so the methods' spread doesn't show this error. VASP repeated three of them in all but RPBE, and was a further 0.05 to 0.36 eV uphill (2% to 13% of the error). In rev-vdW-DF2, 93 differences between them of over 0.3 eV (5.1 on average) were 15% off, and 95% had the right sign. So rev-vdW-DF2 missed our pass mark (0.5 eV and 15%). For 3 that burn two precursors' ligands, the mean absolute error was 5.53 eV (8.9% of the mean size) in rev-vdW-DF2, 4.46 (7.1%) in r²SCAN+rVV10, 5.67 (9.1%) in optB88-vdW and 4.88 (7.8%) in RPBE. So rev-vdW-DF2 missed our pass mark (the same).", "Against 15 barriers of small molecules on Ru, Rh, Ir and NiAl, derived from measurements (three are those of functionals that match molecular beams, one of them RPBE), the mean absolute error was 0.41 eV (46% of the mean size) in rev-vdW-DF2, 0.50 (55%) in r²SCAN+rVV10, 0.35 (39%) in optB88-vdW and 0.16 (18%) in RPBE. On average rev-vdW-DF2 put the 7 from the gas 0.56 eV (77%) too low, the 5 splittings on the surface 0.29 eV (31%) too low and the 3 recombinations 0.28 eV (22%) too high. In rev-vdW-DF2, 29 differences between them of over 0.2 eV (0.87 on average) were 58% off, and 86% had the right sign. So rev-vdW-DF2 missed our pass mark (0.2 eV and 25%, with differences under 50% off and 85% right in sign). RPBE met it. Trends between faces are barely tested. No measured case had a halogen, a precursor or a large ligand, or was on Mo or a silicide.", "Against 9 binding energies of H, O and small molecules on Ru, Rh and Ir, derived from measurements, the mean absolute error was 0.33 eV (29% of the mean size) in rev-vdW-DF2, 0.49 (43%) in r²SCAN+rVV10, 0.33 (29%) in optB88-vdW and 0.29 (25%) in RPBE. In rev-vdW-DF2, all of them were too strong. RPBE's error is mostly that of NH₃ and two alkanes, which it binds too weakly or not at all. In rev-vdW-DF2, 7 differences between them of over 0.2 eV (0.61 on average) were 25% off, and 100% had the right sign. So rev-vdW-DF2 missed our pass mark (0.2 eV and 25%, with differences under 50% off and 85% right in sign). Trends between faces are barely tested. No measured case had a halogen, a precursor or a large ligand, or was on Mo or a compound."], "this_network": {"fragments": 95, "steps": {"with a saddle": 131, "with no saddle on their lowest proposed path": 7, "with an estimated top": 2, "dropped, since a fragment of theirs falls apart by itself": 1}, "layers": 17}, "how_steps_are_given": "Each functional's list is the reaction energy and the barrier (electronic, in eV), and log10 of the rate constant per second at 200, 300 and 400 °C. All are for the bare face, and count from reactants that lie apart, so crowding changes them. A rate is the constant times each reactant's coverage, and a landing's is for one site at its dose's pressure. The bonds and the prefactor are rev-vdW-DF2's, and the prefactor goes with the electronic barrier at 300 °C. The lists of fastest steps rank only scissions, chosen transfers and desorption, and not additions or most other reverse steps, which may be faster.", "cycle": {"simulation": "rev-vdW-DF2's at 375 °C", "outcome": "self-limited growth", "its last cycle's balance for each Co atom, to two figures, without traces but with side reactions, which an endless supply of gas can make huge": "Co(iPr-amd)2(g) + 8.2 Al(CH3)2Cl(g) → 0.99 CoAl(s) + 0.51 AlCl3(g) + 6.7 AlCl(g) + 3.1 CH3CHCH2(g) + 1.8 CH3CN(g) + 2.8 C2H4(g) + 0.17 C2H2(g) + 2.2 HCN(g) + 0.17 H2(g) + 11 CH4(g)", "route": "One closed route along that cycle's net flows, for one unit of CoAl. Others run beside it, so its net reaction needn't be the balance. On balance this route takes up no H2.", "net": {"reaction": "Co(iPr-amd)2(g) + 3/2 Al(CH3)2Cl(g) → CoAl(s) + 1/2 AlCl3(g) + 17/6 CH3CHCH2(g) + 2 CH3CN(g) + 2 HCN(g) + 9/2 CH4(g)", "electronic energy, and free energy at 200, 300 and 400 °C with each gas at 1 bar, in eV": {"rev-vdW-DF2": [3.06, -4.43, -5.83, -7.21], "r²SCAN+rVV10": [4.27, -3.23, -4.62, -6.0], "optB88-vdW": [3.08, -4.41, -5.81, -7.19], "RPBE": [0.61, -6.89, -8.29, -9.66]}, "agreement": "The functionals agree on the sign at 300 °C, where they differ by up to 3.67 eV, or 60% of its mean size.", "by_other_methods": {"about": "Enthalpy at 298 K, partly from measurement. The gases and the solid's free atoms are in each method, in Gaussians, with rev-vdW-DF2's vibrations. The atoms condense by their elements' measured enthalpies of sublimation (CRC Handbook, 2000), and a compound forms from its elements in rev-vdW-DF2. It has no spin–orbit coupling, whose lowering of a heavy atom would put deposition further downhill. No rate or simulation uses it. Against the tabulated enthalpies of 12 reductions of gaseous halides and oxides by H₂, the mean absolute error was 0.46 eV (20% of the mean size) in ωB97M-V, 0.55 (23%) in ωB97M(2) and 0.35 (15%) in CCSD(T). So ωB97M-V missed our pass mark (0.5 eV and 15%). On the 26 reactions by which the slabs' methods were checked, the mean absolute error was 0.72 eV (21% of the mean size) in ωB97M-V, 0.85 (25%) in ωB97M(2) and 0.32 (9.4%) in CCSD(T). On the 3 that burn ligands, the mean absolute error was 1.68 eV (2.7% of the mean size) in ωB97M-V, 1.68 (2.7%) in ωB97M(2) and 0.32 (2.1%) in CCSD(T) (on the 1 that gave a value). No scored case had Rh or Ir. The double hybrid ωB97M(2) can break down on Ni and Co complexes: it gives 4.0 eV for Ni(CO)4 → Ni + 4 CO, over twice CCSD(T)'s 1.9. No scored case had Co.", "enthalpy_at_25_°C_eV": {"ωB97M-V": 2.66, "ωB97M(2)": 2.61}}}, "doses": [{"dose": "Co(iPr-amd)2", "sum": "Co(iPr-amd)2(g) + Al* → CoAl(s) + 2 CH3CN(g) + 14 H2(g) + 5 C2* + 2 CN*", "steps": [{"step": "Co(iPr-amd)2(g) → Co(iPr-amd)2*", "rev-vdW-DF2": [-2.75, 0.0, 3.6, 3.6, 3.6], "r²SCAN+rVV10": [-2.15, 0.0, 3.6, 3.6, 3.6], "optB88-vdW": [-2.95, 0.0, 3.6, 3.6, 3.6], "RPBE": [0.74, 0.74, -12.5, -11.1, -10.1]}, {"step": "Co(iPr-amd)2* → Co(CH3CH(CH2)NC(CH3)NCH(CH3)CH3)(iPr-amd)* + H*", "rev-vdW-DF2": [-1.08, 0.47, 5.8, 6.5, 7.0], "r²SCAN+rVV10": [-1.19, 9.4, 9.5, 9.6], "optB88-vdW": [-0.88, 0.77, 2.6, 3.9, 4.8], "RPBE": [-0.44, 1.42, -4.3, -1.8, -0.1], "bonds_at_the_saddle": "C–H 1.48 Å", "log10_prefactor": 10.7}, {"step": "Co(CH3CH(CH2)NC(CH3)NCH(CH3)CH3)(iPr-amd)* → Co(iPr-amd)* + CH3CH(CH2)NC(CH3)NCH(CH3)CH3*", "rev-vdW-DF2": [-0.95, 0.93, 2.8, 4.5, 5.7], "r²SCAN+rVV10": [0.73, 4.9, 6.2, 7.1], "optB88-vdW": [-0.77, 1.02, 1.8, 3.7, 5.0], "RPBE": [-1.05, 1.17, 0.2, 2.4, 3.9], "bonds_at_the_saddle": "Co–N 2.42 Å", "log10_prefactor": 12.7}, {"step": "Co(iPr-amd)* → Co* + iPr-amd*", "rev-vdW-DF2": [-0.01, 0.48, 7.7, 8.6, 9.3], "r²SCAN+rVV10": [0.7, 5.4, 6.8, 7.7], "optB88-vdW": [0.06, 0.45, 8.0, 8.9, 9.5], "RPBE": [0.39, 0.42, 8.0, 8.8, 9.4], "bonds_at_the_saddle": "Co–N 2.45 Å", "log10_prefactor": 12.9}, {"step": "iPr-amd* → CH3CH(CH2)NC(CH3)NCH(CH3)CH3* + H*", "rev-vdW-DF2": [-0.71, 0.37, 10.4, 10.9, 11.3], "r²SCAN+rVV10": [-0.93, 0.28, 11.4, 11.7, 11.9], "optB88-vdW": [-0.59, 0.47, 9.4, 10.0, 10.5], "RPBE": [-0.55, 0.43, 9.7, 10.3, 10.7], "bonds_at_the_saddle": "C–H 1.45 Å", "log10_prefactor": 14.1}, {"step": "CH3CH(CH2)NC(CH3)NCH(CH3)CH3* → CH3CH(CH)NC(CH3)NCH(CH3)CH3* + H*", "times": "2", "rev-vdW-DF2": [-0.18, 0.38, 10.3, 10.9, 11.3], "r²SCAN+rVV10": [-0.18, 0.39, 10.2, 10.7, 11.1], "optB88-vdW": [0.42, 9.9, 10.5, 10.9], "RPBE": [0.43, 9.7, 10.4, 10.8], "bonds_at_the_saddle": "C–H 1.68 Å", "log10_prefactor": 14.2}, {"step": "CH3CH(CH)NC(CH3)NCH(CH3)CH3* → CH3CH(CH3)NC(CH3)N* + CH3CHCH*", "times": "2", "rev-vdW-DF2": [-0.6, 0.83, 5.7, 7.0, 8.0], "r²SCAN+rVV10": [-0.53, 0.9, 4.9, 6.4, 7.5], "optB88-vdW": [-0.66, 0.83, 5.6, 7.0, 8.0], "RPBE": [-1.08, 0.8, 5.9, 7.3, 8.2], "bonds_at_the_saddle": "C–N 2.12 Å", "log10_prefactor": 14.3}, {"step": "CH3CH(CH3)NC(CH3)N* → CH3CH(CH2)NC(CH3)N* + H*", "times": "2", "rev-vdW-DF2": [-0.48, 0.53, 7.6, 8.3, 8.9], "r²SCAN+rVV10": [-0.89, 10.0, 10.3, 10.5], "optB88-vdW": [-0.23, 0.72, 5.6, 6.7, 7.4], "RPBE": [0.87, 4.0, 5.4, 6.3], "bonds_at_the_saddle": "C–H 1.47 Å", "log10_prefactor": 13.0}, {"step": "CH3CH(CH2)NC(CH3)N* → CH3C(N)NCH(CH2)CH2* + H*", "times": "2", "rev-vdW-DF2": [0.0, 1.05, 3.4, 5.1, 6.3], "r²SCAN+rVV10": [1.0, 4.0, 5.6, 6.7], "optB88-vdW": [0.12, 1.17, 2.1, 4.1, 5.4], "RPBE": [0.28, 1.31, 0.6, 2.8, 4.3], "bonds_at_the_saddle": "C–H 1.52 Å", "log10_prefactor": 14.3}, {"step": "CH3C(N)NCH(CH2)CH2* → CH3C(N)NCH(CH)CH2* + H*", "times": "2", "rev-vdW-DF2": [0.47, 9.3, 10.0, 10.5], "r²SCAN+rVV10": [-0.15, 0.5, 8.9, 9.7, 10.3], "optB88-vdW": [-0.1, 0.52, 8.7, 9.5, 10.1], "RPBE": [-0.09, 0.52, 8.7, 9.5, 10.1], "bonds_at_the_saddle": "C–H 1.72 Å", "log10_prefactor": 14.1}, {"step": "CH3C(N)NCH(CH)CH2* → CH3C(N)N* + CH2CHCH*", "times": "2", "rev-vdW-DF2": [-0.43, 0.64, 7.1, 8.2, 9.0], "r²SCAN+rVV10": [-0.36, 0.66, 6.8, 8.0, 8.8], "optB88-vdW": [-0.46, 0.59, 7.6, 8.6, 9.3], "RPBE": [-0.61, 0.58, 7.7, 8.7, 9.4], "bonds_at_the_saddle": "C–N 2.10 Å", "log10_prefactor": 13.8}, {"step": "CH3C(N)N* → CH3CN* + N*", "times": "2", "rev-vdW-DF2": [-0.44, 1.26, 1.0, 3.2, 4.8], "r²SCAN+rVV10": [-0.68, 1.21, 3.7, 5.2], "optB88-vdW": [-0.37, 1.23, 1.3, 3.5, 5.1], "RPBE": [-0.32, 1.25, 1.0, 3.3, 4.9], "bonds_at_the_saddle": "C–N 2.03 Å", "log10_prefactor": 14.3}, {"step": "CH2CHCH* → CHCHCH* + H*", "times": "2", "rev-vdW-DF2": [-0.19, 0.41, 9.5, 10.1, 10.5], "r²SCAN+rVV10": [-0.3, 0.32, 10.5, 10.9, 11.2], "optB88-vdW": [-0.18, 0.43, 9.4, 10.0, 10.4], "RPBE": [0.07, 0.54, 8.2, 9.0, 9.6], "bonds_at_the_saddle": "C–H 1.64 Å", "log10_prefactor": 13.7}, {"step": "CH3CHCH* → CH3CHC* + H*", "times": "2", "rev-vdW-DF2": [-0.48, 0.35, 11.0, 11.5, 11.9], "r²SCAN+rVV10": [-0.59, 0.38, 10.8, 11.3, 11.7], "optB88-vdW": [-0.43, 0.36, 10.9, 11.5, 11.8], "RPBE": [-0.44, 11.4, 11.9, 12.2], "bonds_at_the_saddle": "C–H 1.56 Å", "log10_prefactor": 14.6}, {"step": "CHCHCH* → C2H2* + CH*", "times": "2", "rev-vdW-DF2": [-0.81, 0.38, 9.1, 9.8, 10.3], "r²SCAN+rVV10": [-1.02, 0.29, 10.0, 10.6, 11.0], "optB88-vdW": [-0.74, 0.45, 8.3, 9.2, 9.8], "RPBE": [-0.9, 0.26, 10.3, 10.8, 11.2], "bonds_at_the_saddle": "C–C 1.86 Å", "log10_prefactor": 13.1}, {"step": "CH3CHC* → CH3CC* + H*", "times": "2", "rev-vdW-DF2": [-0.17, 0.75, 6.9, 8.1, 9.0], "r²SCAN+rVV10": [-0.23, 0.76, 6.8, 8.0, 8.9], "optB88-vdW": [0.8, 6.4, 7.7, 8.6], "RPBE": [-0.1, 0.79, 6.5, 7.8, 8.7], "bonds_at_the_saddle": "C–H 1.44 Å", "log10_prefactor": 14.7}, {"step": "CH3CC* → CH2CC* + H*", "times": "2", "rev-vdW-DF2": [0.12, 0.99, 3.4, 4.9, 6.0], "r²SCAN+rVV10": [0.1, 1.0, 3.2, 4.8, 5.9], "optB88-vdW": [0.16, 1.05, 2.7, 4.4, 5.5], "RPBE": [0.19, 1.15, 1.6, 3.5, 4.8], "bonds_at_the_saddle": "C–H 1.59 Å", "log10_prefactor": 13.6}, {"step": "CH2CC* → CHCC* + H*", "times": "2", "rev-vdW-DF2": [0.03, 0.83, 4.7, 6.0, 6.9], "r²SCAN+rVV10": [-0.09, 0.77, 5.3, 6.5, 7.3], "optB88-vdW": [0.1, 0.95, 3.4, 4.9, 6.0], "RPBE": [0.39, 1.12, 3.3, 4.6], "bonds_at_the_saddle": "C–H 1.62 Å", "log10_prefactor": 13.2}, {"step": "CH3CN* → CH3CN(g)", "times": "2", "rev-vdW-DF2": [2.17, 2.17, -5.2, -1.4, 1.4], "r²SCAN+rVV10": [2.52, 2.52, -9.0, -4.4, -1.3], "optB88-vdW": [2.06, 2.06, -4.2, -0.5, 2.1], "RPBE": [1.17, 1.17, 5.4, 7.4, 8.8], "log10_prefactor": 17.7}, {"step": "CHCC* → C2* + CH*", "times": "2", "rev-vdW-DF2": [-0.06, 0.77, 4.9, 6.3, 7.3], "r²SCAN+rVV10": [-0.04, 0.78, 4.9, 6.3, 7.2], "optB88-vdW": [-0.09, 0.81, 4.5, 6.0, 7.0], "RPBE": [-0.08, 0.68, 5.9, 7.2, 8.0], "bonds_at_the_saddle": "C–C 1.98 Å", "log10_prefactor": 13.1}, {"step": "C2H2* → CHC* + H*", "times": "2", "rev-vdW-DF2": [0.25, 1.17, 2.9, 4.8, 6.2], "r²SCAN+rVV10": [0.3, 1.26, 1.9, 4.0, 5.5], "optB88-vdW": [0.25, 1.21, 2.4, 4.5, 5.9], "RPBE": [0.32, 1.18, 2.8, 4.7, 6.2], "bonds_at_the_saddle": "C–H 1.58 Å", "log10_prefactor": 15.1}, {"step": "CHC* → C2* + H*", "times": "2", "rev-vdW-DF2": [0.28, 1.3, 0.7, 2.9, 4.5], "r²SCAN+rVV10": [0.32, 1.34, 0.3, 2.6, 4.2], "optB88-vdW": [0.27, 1.33, 0.4, 2.6, 4.2], "RPBE": [0.35, 1.34, 0.2, 2.5, 4.1], "bonds_at_the_saddle": "C–H 1.62 Å", "log10_prefactor": 14.3}, {"step": "CH* → C* + H*", "times": "4", "rev-vdW-DF2": [0.9, 4.3, 5.9, 6.9], "r²SCAN+rVV10": [-0.25, 0.85, 4.9, 6.3, 7.3], "optB88-vdW": [-0.1, 0.95, 3.8, 5.4, 6.6], "RPBE": [0.11, 1.14, 1.8, 3.8, 5.2], "bonds_at_the_saddle": "C–H 1.53 Å", "log10_prefactor": 13.8}, {"step": "2 C* → C2*", "rev-vdW-DF2": [0.5, 1.68, -4.3, -1.2, 1.0], "r²SCAN+rVV10": [0.77, 1.94, -7.0, -3.5, -1.0], "optB88-vdW": [0.38, 1.67, -4.2, -1.1, 1.1], "RPBE": [0.2, 1.73, -4.9, -1.7, 0.6], "bonds_at_the_saddle": "C–C 2.00 Å", "log10_prefactor": 13.6}, {"step": "C* + N* → CN*", "times": "2", "rev-vdW-DF2": [0.11, 2.07, -8.5, -4.7, -2.0], "r²SCAN+rVV10": [2.3, -11.0, -6.7, -3.7], "optB88-vdW": [0.06, 2.01, -7.9, -4.2, -1.6], "RPBE": [-0.34, 1.9, -6.7, -3.2, -0.8], "bonds_at_the_saddle": "C–N 1.89 Å", "log10_prefactor": 13.5}, {"step": "2 H* → H2*, with no saddle by assumption", "times": "14", "note": "Many starts of H2* fell apart as they relaxed on the learned potential PET-MAD, so the simulation lets it split and rejoin with no saddle, beside any path that has one. DFT didn't test that.", "reaction_energy_eV": {"rev-vdW-DF2": 1.43, "r²SCAN+rVV10": 1.67, "optB88-vdW": 1.3, "RPBE": 1.2}}, {"step": "H2* → H2(g)", "times": "14", "rev-vdW-DF2": [0.04, 0.04, 11.6, 11.5, 11.4], "r²SCAN+rVV10": [0.04, 0.04, 11.7, 11.6, 11.5], "optB88-vdW": [0.05, 0.05, 11.5, 11.4, 11.3], "RPBE": [0.0, 0.0, 12.1, 11.9, 11.8], "log10_prefactor": 11.9}, {"step": "Co* → Co(s)", "note": "r²SCAN+rVV10's energy is left out, since the adatom's borrowed change with spin wouldn't cancel against the solid's own. That functional's simulation still uses it.", "reaction_energy_eV": {"rev-vdW-DF2": -0.96, "optB88-vdW": -0.91, "RPBE": -0.7}}, {"step": "Co(s) + Al* → CoAl(s)", "reaction_energy_eV": {"rev-vdW-DF2": -0.65, "r²SCAN+rVV10": -0.53, "optB88-vdW": -0.62, "RPBE": -0.77}}]}, {"dose": "Al(CH3)2Cl", "sum": "3/2 Al(CH3)2Cl(g) + 3 C2* + 2 CN* → 1/2 AlCl3(g) + Al* + 2 HCN(g) + 3 CHCC* + 2 H2(g)", "steps": [{"step": "Al(CH3)2Cl(g) → Al(CH3)2Cl*", "times": "3/2", "rev-vdW-DF2": [-1.55, 0.0, 4.7, 4.9, 4.8], "r²SCAN+rVV10": [-1.72, 0.0, 4.0, 4.8, 4.8], "optB88-vdW": [-1.54, 0.0, 4.5, 4.9, 4.8], "RPBE": [-0.54, 0.0, 4.9, 4.9, 4.4]}, {"step": "Al(CH3)2Cl* → Al(CH3)Cl* + CH3*", "times": "3/2", "rev-vdW-DF2": [-0.6, 9.9, 10.2, 10.5], "r²SCAN+rVV10": [-0.85, 0.09, 11.2, 11.3, 11.4], "optB88-vdW": [-0.47, 0.26, 9.4, 9.8, 10.1], "RPBE": [-0.5, 0.33, 8.6, 9.2, 9.6], "bonds_at_the_saddle": "Al–C 2.27 Å", "log10_prefactor": 12.1}, {"step": "Al(CH3)Cl* → Al(CH3)* + Cl*", "rev-vdW-DF2": [-0.3, 0.09, 11.2, 11.4, 11.5], "r²SCAN+rVV10": [-0.36, 0.1, 11.1, 11.3, 11.5], "optB88-vdW": [-0.24, 0.12, 10.9, 11.1, 11.3], "RPBE": [-0.2, 0.15, 10.5, 10.8, 11.0], "bonds_at_the_saddle": "Al–Cl 2.60 Å", "log10_prefactor": 12.2}, {"step": "Al(CH3)Cl* → AlCl* + CH3*", "times": "1/2", "rev-vdW-DF2": [-0.28, 8.3, 8.8, 9.2], "r²SCAN+rVV10": [-0.37, 0.29, 8.5, 9.0, 9.3], "optB88-vdW": [-0.17, 0.36, 7.7, 8.4, 8.8], "RPBE": [-0.16, 0.37, 7.6, 8.3, 8.7], "bonds_at_the_saddle": "Al–C 2.29 Å", "log10_prefactor": 11.5}, {"step": "Al(CH3)* → Al* + CH3*", "rev-vdW-DF2": [0.53, 1.29, 0.8, 2.4], "r²SCAN+rVV10": [0.5, 1.38, -2.5, 0.0, 1.7], "optB88-vdW": [0.64, 1.37, -2.4, 0.1, 1.8], "RPBE": [0.96, 1.66, -5.5, -2.5, -0.4], "bonds_at_the_saddle": "Al–C 2.38 Å", "log10_prefactor": 12.1}, {"step": "AlCl* + Cl* → AlCl2*", "times": "1/2", "rev-vdW-DF2": [0.33, 0.52, 7.3, 8.3, 9.0], "r²SCAN+rVV10": [0.38, 0.6, 6.4, 7.6, 8.3], "optB88-vdW": [0.27, 0.48, 7.8, 8.7, 9.3], "RPBE": [0.45, 8.1, 8.9, 9.5], "bonds_at_the_saddle": "Al–Cl 2.54 Å", "log10_prefactor": 12.9}, {"step": "AlCl2* + Cl* → AlCl3*, with no saddle by assumption", "times": "1/2", "note": "Many starts of AlCl3* fell apart as they relaxed on the learned potential PET-MAD, so the simulation lets it split and rejoin with no saddle, beside any path that has one. DFT didn't test that.", "reaction_energy_eV": {"rev-vdW-DF2": 0.4, "r²SCAN+rVV10": 0.63, "optB88-vdW": 0.3, "RPBE": 0.29}}, {"step": "AlCl3* → AlCl3(g)", "times": "1/2", "rev-vdW-DF2": [1.95, 1.95, -3.9, -0.4, 2.0], "r²SCAN+rVV10": [2.07, 2.07, -5.1, 1.1], "optB88-vdW": [1.96, 1.96, -4.0, -0.5, 1.9], "RPBE": [0.97, 0.97, 6.6, 8.2, 9.3], "log10_prefactor": 16.7}, {"step": "CH3* → CH2* + H*", "times": "3", "rev-vdW-DF2": [-0.11, 0.39, 9.9, 10.5, 10.9], "r²SCAN+rVV10": [-0.19, 0.43, 9.5, 10.2, 10.6], "optB88-vdW": [-0.01, 0.43, 9.4, 10.1, 10.6], "RPBE": [-0.02, 0.44, 9.4, 10.1, 10.5], "bonds_at_the_saddle": "C–H 1.72 Å", "log10_prefactor": 13.9}, {"step": "CH2* → CH* + H*", "times": "3", "rev-vdW-DF2": [-0.65, 0.05, 12.9, 12.9, 12.9], "r²SCAN+rVV10": [-0.65, 0.06, 12.8, 12.8, 12.9], "optB88-vdW": [-0.65, 0.06, 12.7, 12.8, 12.8], "RPBE": [-0.62, 0.06, 12.8, 12.8, 12.9], "bonds_at_the_saddle": "C–H 1.50 Å", "log10_prefactor": 13.3}, {"step": "CN* + H* → HCN*", "times": "2", "rev-vdW-DF2": [0.03, 1.0, 2.5, 4.3, 5.7], "r²SCAN+rVV10": [0.03, 1.07, 1.7, 3.7, 5.1], "optB88-vdW": [0.02, 1.03, 2.2, 4.1, 5.4], "RPBE": [0.11, 0.99, 2.5, 4.4, 5.7], "bonds_at_the_saddle": "C–H 1.41 Å", "log10_prefactor": 13.1}, {"step": "HCN* → HCN(g)", "times": "2", "rev-vdW-DF2": [2.29, 2.29, -6.8, -2.6, 0.3], "r²SCAN+rVV10": [2.67, 2.67, -10.8, -5.9, -2.5], "optB88-vdW": [2.17, 2.17, -5.5, -1.6, 1.2], "RPBE": [1.47, 1.47, 1.9, 4.6, 6.4], "log10_prefactor": 17.5}, {"step": "C2* + CH* → CHCC*", "times": "3", "rev-vdW-DF2": [0.06, 0.84, 3.8, 5.3, 6.4], "r²SCAN+rVV10": [0.04, 0.82, 3.9, 5.4, 6.5], "optB88-vdW": [0.09, 0.9, 3.1, 4.7, 5.9], "RPBE": [0.08, 0.76, 4.6, 6.0, 7.0], "bonds_at_the_saddle": "C–C 1.98 Å", "log10_prefactor": 12.7}, {"step": "2 H* → H2*, with no saddle by assumption", "times": "2", "values": "as above"}, {"step": "H2* → H2(g)", "times": "2", "values": "as above"}]}, {"dose": "H2", "sum": "3 CHCC* + 16 H2(g) + 2 C2* → 17/6 CH3CHCH2(g) + 9/2 CH4(g)", "steps": [{"step": "CHCC* → C2* + CH*", "times": "1/6", "values": "as above"}, {"step": "H2(g) → H2*", "times": "16", "rev-vdW-DF2": [-0.04, 0.0, 5.8, 5.7, 5.7], "r²SCAN+rVV10": [-0.04, 0.0, 5.8, 5.7, 5.7], "optB88-vdW": [-0.05, 0.0, 5.8, 5.7, 5.7], "RPBE": [0.0, 0.0, 5.8, 5.7, 5.7]}, {"step": "H2* → 2 H*, with no saddle by assumption", "times": "16", "note": "Many starts of H2* fell apart as they relaxed on the learned potential PET-MAD, so the simulation lets it split and rejoin with no saddle, beside any path that has one. DFT didn't test that.", "reaction_energy_eV": {"rev-vdW-DF2": -1.43, "r²SCAN+rVV10": -1.67, "optB88-vdW": -1.3, "RPBE": -1.2}}, {"step": "CHCC* + H* → CH2CC*", "times": "17/6", "rev-vdW-DF2": [-0.03, 0.8, 4.1, 5.7, 6.7], "r²SCAN+rVV10": [0.09, 0.86, 3.5, 5.1, 6.3], "optB88-vdW": [-0.1, 0.85, 3.6, 5.2, 6.3], "RPBE": [-0.39, 0.74, 4.8, 6.2, 7.2], "bonds_at_the_saddle": "C–H 1.62 Å", "log10_prefactor": 12.7}, {"step": "CH2CC* + H* → CH3CC*", "times": "17/6", "rev-vdW-DF2": [-0.12, 0.87, 3.2, 4.8, 5.9], "r²SCAN+rVV10": [-0.1, 0.9, 2.9, 4.5, 5.7], "optB88-vdW": [-0.16, 0.89, 3.1, 4.7, 5.8], "RPBE": [-0.19, 0.97, 2.2, 4.0, 5.2], "bonds_at_the_saddle": "C–H 1.59 Å", "log10_prefactor": 12.5}, {"step": "CH3CC* + H* → CH3CHC*", "times": "17/6", "rev-vdW-DF2": [0.17, 0.92, 3.1, 4.8, 6.0], "r²SCAN+rVV10": [0.23, 0.99, 2.3, 4.2, 5.5], "optB88-vdW": [0.93, 3.0, 4.7, 6.0], "RPBE": [0.1, 0.89, 3.4, 5.1, 6.3], "bonds_at_the_saddle": "C–H 1.44 Å", "log10_prefactor": 12.9}, {"step": "CH3CHC* + H* → CH3CHCH*", "times": "17/6", "rev-vdW-DF2": [0.48, 0.83, 4.3, 5.8, 7.0], "r²SCAN+rVV10": [0.59, 0.96, 2.9, 4.7, 6.0], "optB88-vdW": [0.43, 0.79, 4.7, 6.2, 7.3], "RPBE": [0.44, 0.75, 5.1, 6.5, 7.6], "bonds_at_the_saddle": "C–H 1.56 Å", "log10_prefactor": 13.2}, {"step": "CH3CHCH* + H* → CH3CHCH2*", "times": "17/6", "rev-vdW-DF2": [0.23, 0.5, 7.5, 8.5, 9.1], "r²SCAN+rVV10": [0.25, 0.52, 7.3, 8.3, 9.0], "optB88-vdW": [0.21, 0.52, 7.3, 8.3, 9.0], "RPBE": [0.21, 0.52, 7.3, 8.3, 9.1], "bonds_at_the_saddle": "C–H 1.68 Å", "log10_prefactor": 12.9}, {"step": "CH3CHCH2* → CH3CHCH2(g)", "times": "17/6", "rev-vdW-DF2": [1.39, 1.39, 3.3, 5.8, 7.6], "r²SCAN+rVV10": [1.67, 1.67, 0.3, 3.4, 5.5], "optB88-vdW": [1.25, 1.25, 4.8, 7.0, 8.6], "RPBE": [0.44, 0.44, 13.0, 13.1, 13.1], "log10_prefactor": 18.0}, {"step": "C2* + H* → CHC*", "times": "13/6", "rev-vdW-DF2": [-0.28, 1.02, 2.3, 4.2, 5.5], "r²SCAN+rVV10": [-0.32, 1.02, 2.3, 4.2, 5.5], "optB88-vdW": [-0.27, 1.06, 1.8, 3.8, 5.2], "RPBE": [-0.35, 0.99, 2.5, 4.4, 5.7], "bonds_at_the_saddle": "C–H 1.62 Å", "log10_prefactor": 13.1}, {"step": "CHC* + H* → C2H2*", "times": "13/6", "rev-vdW-DF2": [-0.25, 0.92, 3.8, 5.5, 6.8], "r²SCAN+rVV10": [-0.3, 0.96, 3.4, 5.2, 6.5], "optB88-vdW": [-0.25, 0.95, 3.4, 5.2, 6.5], "RPBE": [-0.32, 0.85, 4.5, 6.1, 7.3], "bonds_at_the_saddle": "C–H 1.58 Å", "log10_prefactor": 13.6}, {"step": "C2H2* → 2 CH*", "times": "13/6", "rev-vdW-DF2": [1.62, -3.6, -0.7, 1.4], "r²SCAN+rVV10": [0.37, 1.71, -4.6, 0.7], "optB88-vdW": [0.34, 1.58, -3.2, -0.4, 1.7], "RPBE": [0.26, 1.63, -3.7, -0.8, 1.3], "bonds_at_the_saddle": "C–C 2.11 Å", "log10_prefactor": 13.6}, {"step": "CH* + H* → CH2*", "times": "9/2", "rev-vdW-DF2": [0.65, 0.69, 5.7, 7.0, 8.0], "r²SCAN+rVV10": [0.65, 0.7, 5.6, 6.9, 7.9], "optB88-vdW": [0.65, 0.71, 5.5, 6.9, 7.9], "RPBE": [0.62, 0.68, 5.8, 7.1, 8.1], "bonds_at_the_saddle": "C–H 1.50 Å", "log10_prefactor": 13.1}, {"step": "CH2* + H* → CH3*", "times": "9/2", "rev-vdW-DF2": [0.11, 0.5, 6.8, 7.8, 8.6], "r²SCAN+rVV10": [0.19, 0.62, 5.5, 6.8, 7.7], "optB88-vdW": [0.01, 0.44, 7.4, 8.3, 9.0], "RPBE": [0.02, 0.45, 7.3, 8.2, 8.9], "bonds_at_the_saddle": "C–H 1.72 Å", "log10_prefactor": 12.2}, {"step": "CH3* + H* → CH4*", "times": "9/2", "rev-vdW-DF2": [0.46, 1.06, 2.0, 4.1, 5.6], "r²SCAN+rVV10": [0.7, 1.21, 0.3, 2.7, 4.4], "optB88-vdW": [0.29, 1.0, 2.6, 4.6, 6.0], "RPBE": [-0.03, 0.9, 3.7, 5.5, 6.7], "bonds_at_the_saddle": "C–H 1.51 Å", "log10_prefactor": 13.4}, {"step": "CH4* → CH4(g)", "times": "9/2", "rev-vdW-DF2": [0.12, 0.12, 11.6, 11.6, 11.6], "r²SCAN+rVV10": [11.5, 11.5, 11.5], "optB88-vdW": [0.15, 0.15, 11.2, 11.3, 11.3], "RPBE": [-0.05, 0.0, 13.0, 13.1, 12.8], "log10_prefactor": 12.6}]}]}, "competing_reactions": {"fastest_steps_of_each_reactant_and_ligand": {"Co(iPr-amd)2*": [{"step": "Co(iPr-amd)2* → Co(CH3CH(CH2)NC(CH3)NCH(CH3)CH3)(iPr-amd)* + H*", "values": "as above"}, {"step": "Co(iPr-amd)2* → Co(iPr-amd)* + iPr-amd*", "note": "Its top is the highest of several saddles.", "rev-vdW-DF2": [-1.31, 0.62, 4.1, 5.2, 5.9], "r²SCAN+rVV10": [7.4, 7.9, 8.2], "optB88-vdW": [-1.06, 0.81, 2.1, 3.5, 4.5], "RPBE": [-0.94, 1.41, -4.3, -1.8, 0.0], "bonds_at_the_saddle": "Co–N 2.64 Å", "log10_prefactor": 10.6}, {"step": "Co(iPr-amd)2* → Co(iPr-amd)2(g)", "rev-vdW-DF2": [2.75, 2.75, -8.0, -2.9, 0.6], "r²SCAN+rVV10": [2.15, 2.15, -1.6, 2.4, 5.1], "optB88-vdW": [2.95, 2.95, -10.2, -4.7, -0.9], "RPBE": [-0.74, 0.0, 13.0, 13.1, 13.1], "log10_prefactor": 21.3}], "Al(CH3)2Cl*": [{"step": "Al(CH3)2Cl* → Al(CH3)2* + Cl*", "note": "Its lowest proposed path had no saddle. Any further barrier is the height of a pose on that path over the lowest one.", "rev-vdW-DF2": [-0.2, 0.0, 13.0, 13.1, 13.1], "r²SCAN+rVV10": [-0.26, 0.0, 13.0, 13.1, 13.1], "optB88-vdW": [0.0, 13.0, 13.1, 13.1], "RPBE": [-0.19, 0.0, 13.0, 13.1, 13.1], "log10_prefactor": 13.1}, {"step": "Al(CH3)2Cl* → Al(CH3)Cl* + CH3*", "values": "as above"}, {"step": "Al(CH3)2Cl* → Al(CH3)2Cl(g)", "rev-vdW-DF2": [1.55, 1.55, 1.4, 4.2, 6.0], "r²SCAN+rVV10": [1.72, 1.72, -0.3, 2.7, 4.8], "optB88-vdW": [1.54, 1.54, 1.6, 4.3, 6.1], "RPBE": [0.54, 0.54, 12.2, 13.1, 13.1], "log10_prefactor": 17.8}], "H2*": [{"step": "H2* → H2(g)", "values": "as above"}, {"step": "H2* → 2 H*", "rev-vdW-DF2": [-1.43, 0.07, 10.5, 10.5, 10.6], "r²SCAN+rVV10": [-1.67, 0.01, 11.1, 11.1, 11.1], "optB88-vdW": [-1.3, 0.08, 10.3, 10.4, 10.5], "RPBE": [-1.2, 0.15, 9.6, 9.8, 10.0], "bonds_at_the_saddle": "H–H 0.76 Å", "log10_prefactor": 11.1}], "iPr-amd*": [{"step": "iPr-amd* → CH3CH(CH2)NC(CH3)NCH(CH3)CH3* + H*", "values": "as above"}], "CH3*": [{"step": "CH3* → CH2* + H*", "values": "as above"}, {"step": "CH3* → CH3(g)", "rev-vdW-DF2": [2.3, 2.3, -7.2, -3.0, -0.2], "r²SCAN+rVV10": [2.32, 2.32, -7.3, -3.2, -0.3], "optB88-vdW": [2.18, 2.18, -5.8, -1.9, 0.8], "RPBE": [1.69, 1.69, -0.7, 2.3, 4.4], "log10_prefactor": 17.2}]}, "the_precursor_alone": {"about": "One dose and purge of the precursor on the clean face at 400 °C, in rev-vdW-DF2's simulation.", "gases_given_off_less_taken_up_per_nm2": {"H2(g)": 7.7, "CH3CN(g)": 0.91, "Co(iPr-amd)2(g)": -0.53, "HCN(g)": 0.05}, "left_on_each_nm2": {"C2*": 2.2, "CN*": 1.2, "C*": 1.0, "Co*": 0.21}, "one_of_its_routes": "Co(iPr-amd)2(g) → Co(s) + 2 CH3CN(g) + 14 H2(g) + 4 C2* + 2 CN* + 2 C*", "steps": [{"step": "Co(iPr-amd)2(g) → Co(iPr-amd)2*", "values": "as above"}, {"step": "Co(iPr-amd)2* → Co(CH3CH(CH2)NC(CH3)NCH(CH3)CH3)(iPr-amd)* + H*", "values": "as above"}, {"step": "Co(CH3CH(CH2)NC(CH3)NCH(CH3)CH3)(iPr-amd)* → Co(iPr-amd)* + CH3CH(CH2)NC(CH3)NCH(CH3)CH3*", "values": "as above"}, {"step": "Co(iPr-amd)* → Co* + iPr-amd*", "values": "as above"}, {"step": "iPr-amd* → CH3CH(CH2)NC(CH3)NCH(CH3)CH3* + H*", "values": "as above"}, {"step": "CH3CH(CH2)NC(CH3)NCH(CH3)CH3* → CH3CH(CH)NC(CH3)NCH(CH3)CH3* + H*", "times": "2", "values": "as above"}, {"step": "CH3CH(CH)NC(CH3)NCH(CH3)CH3* → CH3CH(CH3)NC(CH3)N* + CH3CHCH*", "times": "2", "values": "as above"}, {"step": "CH3CH(CH3)NC(CH3)N* → CH3CH(CH2)NC(CH3)N* + H*", "times": "2", "values": "as above"}, {"step": "CH3CH(CH2)NC(CH3)N* → CH3C(N)NCH(CH2)CH2* + H*", "times": "2", "values": "as above"}, {"step": "CH3C(N)NCH(CH2)CH2* → CH3C(N)NCH(CH)CH2* + H*", "times": "2", "values": "as above"}, {"step": "CH3C(N)NCH(CH)CH2* → CH3C(N)N* + CH2CHCH*", "times": "2", "values": "as above"}, {"step": "CH3C(N)N* → CH3CN* + N*", "times": "2", "values": "as above"}, {"step": "CH2CHCH* → CHCHCH* + H*", "times": "2", "values": "as above"}, {"step": "CH3CHCH* → CH3CHC* + H*", "times": "2", "values": "as above"}, {"step": "CHCHCH* → C2H2* + CH*", "times": "2", "values": "as above"}, {"step": "CH3CHC* → CH3CC* + H*", "times": "2", "values": "as above"}, {"step": "CH3CC* → CH2CC* + H*", "times": "2", "values": "as above"}, {"step": "CH2CC* → CHCC* + H*", "times": "2", "values": "as above"}, {"step": "CH3CN* → CH3CN(g)", "times": "2", "values": "as above"}, {"step": "CHCC* → C2* + CH*", "times": "2", "values": "as above"}, {"step": "C2H2* → CHC* + H*", "times": "2", "values": "as above"}, {"step": "CHC* → C2* + H*", "times": "2", "values": "as above"}, {"step": "CH* → C* + H*", "times": "4", "values": "as above"}, {"step": "C* + N* → CN*", "times": "2", "values": "as above"}, {"step": "2 H* → H2*, with no saddle by assumption", "times": "14", "values": "as above"}, {"step": "H2* → H2(g)", "times": "14", "values": "as above"}, {"step": "Co* → Co(s)", "values": "as above"}]}, "by_thermodynamics": {"about": "Each reactant's most favourable overall reaction by itself or with the film, whatever its rate, among the calculated solids and this network's gases, by rev-vdW-DF2's free energy at 300 °C.", "Co(iPr-amd)2": {"reaction": "4 CoAl(s) + Co(iPr-amd)2(g) → 4 AlN(s) + 5 Co(s) + 15/2 C(s) + 17/2 CH4(g)", "electronic energy, and free energy at 200, 300 and 400 °C with each gas at 1 bar, in eV": {"rev-vdW-DF2": [-12.08, -17.25, -18.17, -19.05], "r²SCAN+rVV10": [-13.03, -18.2, -19.11, -20.0], "optB88-vdW": [-12.96, -18.13, -19.04, -19.93], "RPBE": [-10.82, -15.99, -16.9, -17.79]}, "agreement": "The functionals agree on the sign at 300 °C, where they differ by up to 2.21 eV, or 12% of its mean size."}, "Al(CH3)2Cl": {"reaction": "Al(CH3)2Cl(g) → 1/6 Al4C3(s) + 1/3 AlCl3(s) + 3/2 CH4(g)", "electronic energy, and free energy at 200, 300 and 400 °C with each gas at 1 bar, in eV": {"rev-vdW-DF2": [-1.28, -1.12, -1.09, -1.06], "r²SCAN+rVV10": [-1.42, -1.27, -1.2], "optB88-vdW": [-1.3, -1.15, -1.12, -1.08], "RPBE": [-0.7, -0.54, -0.51, -0.48]}}, "H2": "none"}, "decomposition_in_the_gas": {"method": "Single points in Gaussian bases in our DFT code, on PBE0-D3(BJ) structures, for the single steps that a search with the learned potential OrbMol-v2 found likeliest. Saddles have transition-state theory's rates, and bonds that break without one a ceiling, from rejoining at every collision. The rates are for 10 Pa of the vapour in 100 Pa of N2, and are forward ones alone, so less is lost where the products rejoin. Surfaces, chains and routes of several steps aren't counted, and can be far faster. Against 5 measured rates of silanes' and aluminium alkyls' eliminations at high pressure, the rates were off by a mean factor of 18.1 in ωB97M-V, 19.8 in PBE0-D3(BJ) and 86.0 in r²SCAN-D4. As free-energy barriers, in ωB97M-V, 8 differences between them of over 0.2 eV (0.68 on average) were 29% off, and 100% had the right sign. So ωB97M-V missed our pass mark (tenfold, with differences under 50% off and 85% right in sign). No transition metal's rate was checked, nor the slowing at low pressure. These rates aren't in the simulation.", "Co(iPr-amd)2": {"fastest_at_400_°C": "Co(iPr-amd)2 → CoH(iPr-amd) + CH3CH(CH3)NC(CH3)NC(CH3)CH3", "log10 of the calculated channels' forward rate per second at 200, 300 and 400 °C": {"ωB97M-V": [-5.5, -2.3, 0.0], "PBE0-D3(BJ)": [-6.2, -1.9, 0.3], "r²SCAN-D4": [-5.7, -0.9, 1.3], "ωB97M(2)": [-6.5, -2.5, -0.1]}}, "Al(CH3)2Cl": {"fastest_at_400_°C": "Al(CH3)2Cl → Al(CH3)Cl + CH3", "doubts": ["Some of these results are doubtful; see the notes after them."], "log10 of a ceiling on the calculated channels' forward rate per second at 200, 300 and 400 °C": {"ωB97M-V": [-21.8, -14.8, -9.9], "PBE0-D3(BJ)": [-19.4, -12.7, -8.2], "r²SCAN-D4": [-18.0, -11.5, -7.2], "ωB97M(2)": [-21.3, -14.4, -9.6], "CCSD(T)": [-20.6, -13.8, -9.1]}, "notes_on_the_results": {"doubts": ["The splitting of Al2(CH3)4Cl2 isn't counted as decomposition. In ωB97M-V, 0.942% of the formula units in 10 Pa are single Al(CH3)2Cl at 100 °C, and 100% at 400 °C. The total lacks their reactions with each other, and the oligomers' own channels."]}}, "H2": {"fastest_at_400_°C": "H2 → 2 H", "log10 of a ceiling on the calculated channels' forward rate per second at 200, 300 and 400 °C": {"ωB97M-V": [-39.8, -31.6, -25.8], "PBE0-D3(BJ)": [-38.0, -30.1, -24.5], "r²SCAN-D4": [-39.4, -31.3, -25.6], "ωB97M(2)": [-39.8, -31.6, -25.8], "CCSD(T)": [-40.2, -31.9, -26.1]}}}}, "simulated_growth": {"about": "Simulated every 25 °C. Growth is the metal's atoms a nm² in the last cycle, and counts from 0.15. It's unlimited, as in chemical vapour deposition, if it's over 30 or if a dose of the precursor by itself still deposits over a quarter as much after 200 to 1,900 s of it, on the shared steps, which lack any traps or routes that this cycle's add. That deposit may then still be changing, by tenfold or more. What one reactant deposits otherwise is named at about that share, and etching is a net loss of the metal. Such rates assume an endless supply of gas. Self-limited growth needn't be saturated, since the cycle may clear the residues that stop a reactant by itself. A window is where growth is self-limited, the metal's share of the deposit is within 9 at.% of the film's, the precursor doesn't go on depositing with its residues, and no foreign solid is named. One is named only if it's favoured at the end of every dose (in unlimited growth, of the precursor's), among the elements and the incomplete set of compounds, nearly all binary, that were calculated. The face also has to hold over one atom a nm² of each of its foreign elements, even if only in whole ligands, so a solid may be favoured within a window too. Of several, the one that gains most for each of its atoms is named, though another may be more stable. All four functionals put every checked deposition from a halide, a carbonyl or RuO4 too far uphill, by about half of its enthalpy's mean size, so a lack of growth, or etching, may be false even where they agree.", "doubt": "As the precursor lands, a ligand already lets go of much of its hold on the metal, so its binding includes that, and its first barriers aren't those of the whole molecule. Whether a search finds such a form is partly chance, and can make similar precursors' binding differ by over 2 eV. The precursor's carbon has no sink in the model's main runs, so any that stays shuts the face, and limits the growth by assumption. A lack of deposition by the precursor alone, or a window's upper end, is therefore no sign that it's stable. In the other limit, if its carbon can also become graphite with no barrier, which may be too easy, the precursor alone first goes on depositing at 475 °C in rev-vdW-DF2. Only bare C atoms and chains become graphite, so any other fragments can jam the face, and delay that by over 100 K. Each functional takes free Co(iPr-amd)2 at its own lowest spin, with 1 unpaired electron in rev-vdW-DF2, but 3 in r²SCAN+rVV10 and 3 in RPBE. On the face they all began from rev-vdW-DF2's spin, so one that favours another may bind it too weakly, by up to several tenths of an eV.", "rev-vdW-DF2": {"outcomes": {"50 to 225 °C": "no growth of CoAl, with solid AlN favoured", "250 °C": "self-limited growth, with solid AlN favoured", "275 to 300 °C": "no growth of CoAl, with solid AlN favoured", "325 to 500 °C": "self-limited growth", "525 to 650 °C": "self-limited growth, off the film's composition"}, "°C": [100, 150, 200, 250, 300, 350, 400], "Co in a cycle": [0.0051, 0.0052, 0.03, 0.17, 0.12, 0.64, 0.53], "Al in a cycle": [0.0051, 0.0052, 0.03, 0.17, 0.12, 0.65, 0.55], "Co from the precursor alone, with no sink for its carbon": [0, 0, 0, 0, 0, 0, 0], "Co from the precursor alone, if its residues can form solids, and its carbon graphite, with no barrier": [0, 0.014, 0.0054, 0, 0, 0.008, 0.0084], "still_changing_in_the_last_cycle": "150 °C", "earlier_cycles_that_did_grow_where_the_last_doesn't,_if_ten_or_more": {"275 °C": 15, "300 °C": 44}, "C left in broken ligands by its first dose": [13, 13, 12, 10, 8.7, 7.7, 6.6], "at_225_°C_where_the_cycles_give_no_growth": {"left_on_each_nm2": {"Al*": 10, "AlCl*": 8.5, "NH*": 3.5, "N*": 2.1}}}, "r²SCAN+rVV10": {"outcomes": {"50 to 350 °C": "no growth of CoAl, with solid AlN favoured", "375 °C": "self-limited growth, off the film's composition, with solid AlN favoured", "400 to 450 °C": "self-limited growth, off the film's composition", "475 °C": "self-limited growth", "500 to 650 °C": "self-limited growth, off the film's composition"}, "°C": [100, 150, 200, 250, 300, 350, 400], "Co in a cycle": [0, 0, 0.0085, 0.011, 0.039, 0.12, 0.27], "Al in a cycle": [0.018, 0, 0.0085, 0.1, 0.12, 0.38, 0.67], "Co from the precursor alone, with no sink for its carbon": [0, 0, 0, 0, 0, 0, 0], "Co from the precursor alone, if its residues can form solids, and its carbon graphite, with no barrier": [0, 0, 0.0099, 0, 0, 0, 0], "still_changing_in_the_last_cycle": "225 to 275 °C", "C left in broken ligands by its first dose": [15, 13, 13, 12, 9.0, 7.3, 5.6], "at_350_°C_where_the_cycles_give_no_growth": {"left_on_each_nm2": {"Al*": 14, "AlCl*": 8.8, "N*": 3.0, "H*": 0.2}, "most_limiting_step": "NH2* + H* → NH3*, in the dose and purge of H2. Its barrier on the bare face is 1.41 eV. Made ten times faster both ways, it raises the growth a few cycles later from 0.12 to 0.26, the most of 46 tried that pile up no residue. Over the last 20 of 200 more cycles the mean growth is 0.26 with that haste, and 0.12 without."}}, "optB88-vdW": {"outcomes": {"50 to 225 °C": "no growth of CoAl, with solid AlN favoured", "250 to 325 °C": "self-limited growth, with solid AlN favoured", "350 to 575 °C": "self-limited growth", "600 to 650 °C": "self-limited growth, off the film's composition"}, "°C": [100, 150, 200, 250, 300, 350, 400], "Co in a cycle": [0, 0.0054, 0.028, 0.25, 0.44, 0.57, 0.92], "Al in a cycle": [0, 0.0054, 0.028, 0.25, 0.44, 0.57, 0.98], "Co from the precursor alone, with no sink for its carbon": [0, 0, 0, 0, 0, 0, 0], "Co from the precursor alone, if its residues can form solids, and its carbon graphite, with no barrier": [0, 0.017, 0.0068, 0, 0, 0.0054, 0.024], "still_changing_in_the_last_cycle": "125 to 150 °C", "earlier_cycles_that_did_grow_where_the_last_doesn't,_if_ten_or_more": {"225 °C": 10}, "C left in broken ligands by its first dose": [12, 13, 12, 8.7, 8.1, 7.6, 7.4], "at_225_°C_where_the_cycles_give_no_growth": {"left_on_each_nm2": {"AlCl*": 8.2, "Al*": 6.7, "NH*": 3.8, "N*": 2.0}, "most_limiting_step": "H* + N* → NH*, in the dose and purge of H2. Its barrier on the bare face is 1.55 eV. Made ten times faster both ways, it raises the growth a few cycles later from 0.13 to 0.26, the most of 41 tried that pile up no residue. Over the last 20 of 200 more cycles the mean growth is 0.26 with that haste, and 0.13 without."}}, "RPBE": {"outcomes": {"50 to 150 °C": "no growth of CoAl, with solid C favoured", "175 to 650 °C": "no growth of CoAl"}, "°C": [100, 150, 200, 250, 300, 350, 400], "Co in a cycle": [0, 0, 0, 0, 0, 0, 0], "Al in a cycle": [0, 0, 0, 0, 0.0064, 0.0071, 0.019], "Co from the precursor alone, with no sink for its carbon": [0, 0, 0, 0, 0, 0, 0], "Co from the precursor alone, if its residues can form solids, and its carbon graphite, with no barrier": [0, 0, 0, 0, 0, 0, 0], "still_changing_in_the_last_cycle": "450 to 650 °C", "C left in broken ligands by its first dose": [0, 0, 0, 0, 0, 0, 0], "at_400_°C_where_the_cycles_give_no_growth": {"left_on_each_nm2": {"Al*": 13, "AlCl*": 4.0}, "most_limiting_step": "None was confirmed. Making AlCl* + H* → Al* + HCl* ten times faster both ways raises the growth a few cycles later from -2.4e-08 to 1.9e-06, the most of 48 tried that pile up no residue, but that gain fades. Over the last 20 of 200 more cycles the mean growth is 1.2e-07 with that haste, and 2.3e-07 without. No other step was followed so long."}}, "rev-vdW-DF2, if every adsorbate crowds every other": {"50 to 175 °C": "no growth of CoAl, with solid AlN favoured", "200 to 350 °C": "no growth of CoAl", "375 to 650 °C": "self-limited growth"}, "rev-vdW-DF2, if a metal atom can join or leave the film with one halogen, as at a kink": {"50 to 225 °C": "no growth of CoAl, with solid AlN favoured", "250 °C": "self-limited growth, with solid AlN favoured", "275 to 300 °C": "no growth of CoAl, with solid AlN favoured", "325 to 500 °C": "self-limited growth", "525 to 650 °C": "self-limited growth, off the film's composition"}}, "one_simulated_cycle": {"about": "Cycle 16 of rev-vdW-DF2's simulation at 375 °C, on each nm². Only the largest amounts are given.", "doses": [{"dose": "Co(iPr-amd)2", "gases_given_off_less_taken_up": {"H2(g)": 8.4, "CH3CN(g)": 1.1, "Co(iPr-amd)2(g)": -0.59, "HCN(g)": 0.057, "AlCl(g)": 0.028}, "left_after_its_purge": {"Al*": 11, "AlCl*": 7.8, "C2*": 2.9, "CN*": 1.1, "C*": 0.39, "N*": 0.18}, "change_in_solids": {"CoAl(s)": 0.62}}, {"dose": "Al(CH3)2Cl", "gases_given_off_less_taken_up": {"H2(g)": 11, "Al(CH3)2Cl(g)": -4.9, "AlCl(g)": 3.9, "HCN(g)": 1.2, "AlCl3(g)": 0.3, "C2H2(g)": 0.1}, "left_after_its_purge": {"Al*": 12, "AlCl*": 7.9, "CHCC*": 4.9, "C2*": 0.39}, "change_in_solids": {"CoAl(s)": -0.032}}, {"dose": "H2", "gases_given_off_less_taken_up": {"H2(g)": -20, "CH4(g)": 6.6, "CH3CHCH2(g)": 1.9, "C2H4(g)": 1.7, "AlCl(g)": 0.067}, "left_after_its_purge": {"Al*": 12, "AlCl*": 7.8}, "change_in_solids": {}}]}, "simulated_window_up_to_400_°C": {"rev-vdW-DF2": "325 to 400 °C", "r²SCAN+rVV10": "none", "optB88-vdW": "350 to 400 °C", "RPBE": "none", "agreement": "The functionals disagree on whether there is one.", "rev-vdW-DF2, if every adsorbate crowds every other": "375 to 400 °C", "rev-vdW-DF2, if a metal atom can join or leave the film with one halogen, as at a kink": "325 to 400 °C", "what the precursor's own deposition leaves of each window if its carbon can also become graphite with no barrier": {"rev-vdW-DF2": "325 to 400 °C", "optB88-vdW": "350 to 400 °C"}, "caveat": "Within rev-vdW-DF2's window, a long dose of the precursor by itself favours solid C. It might go on decomposing on that solid, which the model can't show, so a real window may end far lower.", "solids_within_a_cycle": "At 375 °C rev-vdW-DF2 favours solid AlN after Co(iPr-amd)2, by 1.12 eV an atom; and C after Al(CH3)2Cl, by 1.17 eV an atom. The model keeps such atoms on top, for another dose to remove, so a real film may be less pure, or that solid.", "self-limited growth, without the window's other conditions": {"rev-vdW-DF2": "250 and 325 to 400 °C", "r²SCAN+rVV10": "375 to 400 °C", "optB88-vdW": "250 to 400 °C", "RPBE": "none"}}}